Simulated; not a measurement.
{"formula": "Li6Hf2O7", "space_group": "C2/c", "property": "electric field gradients and quadrupole couplings", "method": {"name": "r²SCAN", "program": "dft", "known_error": "In our tests on 74 crystals, 83 quadrupole couplings of various elements lay typically 10% from the measured ones, and within 25% four times in five, though small ones can be far off."}, "notes": ["The gradients are for atoms at rest. Vzz is the tensor's principal value of largest size. A coupling is the size of eQVzz/h, for the isotope's tabulated quadrupole moment Q (Stone, IAEA, INDC(NDS)-0833, 2021). A site's number counts its element's sites in the structure's order.", "Spin–orbit coupling is left out, which can move the gradients at and beside Hf. In our tests it moved some heavy elements' by next to nothing, and Bi's in Bi₂Se₃ by over half.", "The remaining notes are on the crystal's structure and ground state.", "The gap in r²SCAN is typically 20 to 30% too narrow, by our tests."], "caution": "Some of these results are doubtful; see the notes after them.", "values": {"sites": {"Li1": {"Vzz_1e21_V_per_m2": 0.048, "asymmetry": 0.34, "Vzz_axis": "at 71° to its shortest bond (to O)", "isotope": "7Li", "quadrupole_coupling_size_MHz": 0.046, "highest_NQR_line_MHz": 0.023}, "Li2": {"Vzz_1e21_V_per_m2": -0.128, "asymmetry": 0.48, "Vzz_axis": "towards a neighbouring O", "isotope": "7Li", "quadrupole_coupling_size_MHz": 0.123, "highest_NQR_line_MHz": 0.064}, "Li3": {"Vzz_1e21_V_per_m2": -0.138, "asymmetry": 0.09, "Vzz_axis": "towards a neighbouring O", "isotope": "7Li", "quadrupole_coupling_size_MHz": 0.134, "highest_NQR_line_MHz": 0.067}, "Hf": {"Vzz_1e21_V_per_m2": -7.3, "asymmetry": 0.08, "isotope": "177Hf", "quadrupole_coupling_size_MHz": 594, "highest_NQR_line_MHz": 127}, "O1": {"Vzz_1e21_V_per_m2": -0.97, "asymmetry": 0.66, "isotope": "17O", "quadrupole_coupling_size_MHz": 0.599, "highest_NQR_line_MHz": 0.168}, "O2": {"Vzz_1e21_V_per_m2": 1.06, "asymmetry": 0.84, "isotope": "17O", "quadrupole_coupling_size_MHz": 0.659, "highest_NQR_line_MHz": 0.179}, "O3": {"Vzz_1e21_V_per_m2": -0.57, "asymmetry": 0.56, "isotope": "17O", "quadrupole_coupling_size_MHz": 0.354, "highest_NQR_line_MHz": 0.101}, "O4": {"Vzz_1e21_V_per_m2": -1.0, "asymmetry": 0.7, "isotope": "17O", "quadrupole_coupling_size_MHz": 0.62, "highest_NQR_line_MHz": 0.172}}}, "structure": {"cell": {"a": 10.366, "b": 5.948, "c": 10.122, "beta": 100.31}, "sites": [["Li", "8f", 0.0613, 0.1439, 0.0849], ["Li", "8f", 0.0663, 0.4006, 0.6022], ["Li", "8f", 0.2064, 0.1298, 0.8949], ["Hf", "8f", 0.1835, 0.3782, 0.3647], ["O", "4e", 0, 0.3481, 0.25], ["O", "8f", 0.1217, 0.3776, 0.9782], ["O", "8f", 0.133, 0.1323, 0.5021], ["O", "8f", 0.2486, 0.387, 0.7446]], "relaxed_in": "r²SCAN", "starting_structure": "a calculated one from the Materials Project"}, "ground_state": {"method": "r²SCAN", "program": "dft", "energy_above_hull_meV_per_atom": 0, "magnetic_order": "none"}, "notes_on_the_results": {"notes": ["Where the asymmetry is near 1, Vzz's sign and axis say little."]}, "run_times": {"this_property": ["r²SCAN single point with electric field gradients (30 atoms, 147 k-points): 20 s on 16 vCPUs (Intel Xeon)."]}}